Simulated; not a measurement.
{"formula": "AgCuS", "space_group": "Pnma", "property": "Bader charges", "method": {"name": "r²SCAN, with Bader's analysis of the density", "program": "our DFT code", "known_error": "In our tests on over 100 crystals, our DFT code's and VASP's mean charges of an element differed by 0.01 e in the median, and by about 0.3 e at most, in perchlorates, where our DFT code's match a calculation with all the electrons."}, "notes": ["A Bader charge is not an oxidation state: in a salt it's usually smaller, and in an alloy it also counts how the atoms share the space.", "Our own script averages the atoms' charges, and gives any maximum of the density on a bond between two like atoms of a non-metal or metalloid to those atoms.", "The remaining notes are on the crystal's structure and ground state.", "A measured crystal that otherwise matches it is reported with a distortion to a lower symmetry, which the calculated one lacks.", "r²SCAN puts Cu's and Ag's filled d levels too high, so such a compound's gap is typically 0.6 to 1.1 eV too narrow, and can close."], "structure": {"cell": {"a": 8.156, "b": 3.98, "c": 6.577}, "sites": [["Ag", "4c", 0.0127, 0.25, 0.1787], ["Cu", "4c", 0.2401, 0.25, 0.8015], ["S", "4c", 0.2268, 0.25, 0.4519]], "relaxed_in": "r²SCAN", "starting_structure": "a measured one from the Crystallography Open Database"}, "values": {"mean_charges_e": {"Ag": 0.33, "Cu": 0.44, "S": -0.78}, "mean_basin_volumes_Å3": {"Ag": 19.4, "Cu": 13.4, "S": 20.6}}, "ground_state": {"method": "r²SCAN", "program": "our DFT code", "energy_above_hull_meV_per_atom": 17, "magnetic_order": "none"}, "notes_on_the_results": {"notes": ["The remaining notes are on the crystal's structure and ground state.", "The crystal's relaxation began in space group Pmc2_1 with 12 atoms in the primitive cell, and ended within 0.03 Å of the higher symmetry of space group Pnma."]}, "run_times": {"this_property": ["Our DFT code, r²SCAN single point with Bader charges (12 atoms, 200 k-points): 16 s on 4 vCPUs (AMD EPYC)."]}}